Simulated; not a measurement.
{"formula": "LaAuGa3", "space_group": "Cmcm", "property": "relaxed structure and formation energy", "method": {"name": "r²SCAN", "program": "our DFT code", "known_error": "On alloys and other crystals with few anions or none in our tests, it missed measured formation enthalpies by 0.05 eV per atom and volumes by 1.5% on average. Its competing phases and elements may have used any of our builds. Put on one zero, their energies agreed within 0.13 meV per atom in nine of ten, but about one magnetic run in fifty ended in another state."}, "notes": ["A learned potential took the relaxation's first steps, and DFT finished it. No distortion of lower symmetry was looked for, except any that an order of spins or orbitals brings, so the crystal may be unstable against one.", "The values with spin–orbit coupling rest on a further run, with no atom moved. All the others leave it out. In our tests on six compounds, our DFT code and VASP differed by 0.01 eV per atom on average in the coupling's effect on the formation energy.", "The hull is built from a list of measured and predicted phases of these elements, in the same method. Most of those were relaxed by a learned potential and then loosely by DFT, which in a few left the potential's cell as it was.", "In our tests the cohesive energies of 22 transition metals missed by 0.4 eV per atom on average, and a compound carries its elements' errors in proportion.", "The states at the Fermi level are averaged over about 0.1 eV.", "A label such as Ga1 counts that element's sites, in the structure's order.", "The formation energy is relative to double hcp La, fcc Au and α-Ga."], "values": {"formation_energy_eV_per_atom": -0.725, "energy_above_hull_meV_per_atom": 0, "cohesive_energy_eV_per_atom": 3.9, "band_gap_eV": 0.0, "states_at_fermi_level_per_eV_per_atom": 0.36, "unenhanced_sommerfeld_coefficient_mJ_per_K2_per_mol_of_atoms": 0.85, "density_g_per_cm3": 8.83, "volume_Å3_per_atom": 20.5, "magnetic_order": "none", "formation_energy_with_spin_orbit_eV_per_atom": -0.74, "band_gap_with_spin_orbit_eV": 0.0, "states_at_fermi_level_with_spin_orbit_per_eV_per_atom": 0.36, "dimensions_of_bonding": 3, "is_polar": false, "nearest_neighbours_Å": {"Au–Ga": 2.52, "La–Ga": 3.3}, "neighbours": {"La": "12 Ga at 3.30 to 3.47 Å and 4 Au (2 at 3.36 and 2 at 3.42 Å)", "Au": "5 Ga (1 at 2.52 and 4 at 2.60 Å) and 4 La (2 at 3.36 and 2 at 3.42 Å)", "Ga1": "1 Au at 2.52 Å, 4 Ga at 2.61 Å and 4 La (2 at 3.30 and 2 at 3.34 Å)", "Ga2": "2 Au at 2.60 Å, 6 Ga (2 at 2.61 and 4 at 2.96 to 3.26 Å) and 4 La (2 at 3.43 and 2 at 3.47 Å) [distorted cuboctahedron]"}, "lowest_mixture_of_other_formulas": [{"formula": "La2Au3Ga5", "space_group": "Ibam", "share_of_atoms": 0.5, "formation_energy_eV_per_atom": -0.757, "structure_is_from": "Alexandria"}, {"formula": "La2AuGa7", "space_group": "P4mm", "share_of_atoms": 0.5, "formation_energy_eV_per_atom": -0.654, "structure_is_from": "the Materials Project"}], "energy_above_that_mixture_meV_per_atom": -20}, "structure": {"cell": {"a": 6.218, "b": 10.628, "c": 6.204}, "sites": [["La", "4c", 0, 0.2437, 0.25], ["Au", "4c", 0, 0.8774, 0.25], ["Ga", "4c", 0, 0.6401, 0.25], ["Ga", "8e", 0.2623, 0, 0]], "relaxed_in": "r²SCAN", "before_relaxation": {"source": "a calculated one from the Alexandria database", "space_group": "Cmcm", "cell": {"a": 6.266, "b": 10.717, "c": 6.255}, "sites": [["La", "4c", 0, 0.2441, 0.25], ["Au", "4c", 0, 0.8779, 0.25], ["Ga", "4c", 0, 0.6413, 0.25], ["Ga", "8e", 0.2637, 0, 0]]}}, "notes_on_the_results": {"notes": ["Another structure of this formula, one built by analogy with a form of PrAuGa₃, in space group I4mm, lies 4 meV per atom below the crystal, which counts as a tie, and has nearly the same volume.", "No lower state came from starting with parallel or opposed spins."]}, "run_times": {"relaxation_and_ground_state": ["The learned potential PET-MAD, first guess at the structure, which DFT may not use (10 atoms): 11 s on 4 vCPUs (Intel Xeon).", "Our DFT code, r²SCAN single point, 8 runs (10 atoms): from 9 s (192 k-points, light settings) to 24 s (180 k-points, spin-polarised, light settings) on 4 vCPUs (AMD EPYC), summing to 2.0 min.", "Our DFT code, r²SCAN single point, 4 runs (20 atoms, spin-polarised, light settings): from 12 s (90 k-points) to 18 s (96 k-points) on 16 vCPUs (AMD EPYC), summing to 65 s.", "Our DFT code, r²SCAN relaxation, 2 runs (10 atoms): 12 s (180 k-points, 6 steps) and 13 s (448 k-points, 4 steps) on 16 vCPUs (AMD EPYC).", "Our DFT code, r²SCAN single point with band energies (10 atoms, 240 k-points, bands at 179 k-points): 12 s on 16 vCPUs (AMD EPYC).", "Our DFT code, r²SCAN single point with density of states (10 atoms, 90 k-points, 720-point k-mesh for the density of states): 10 s on 16 vCPUs (AMD EPYC).", "Our DFT code, r²SCAN+SOC single point with density of states (10 atoms, 90 k-points, 720-point k-mesh for the density of states): 35 s on 16 vCPUs (AMD EPYC).", "Together these used 48 vCPU-minutes."]}}